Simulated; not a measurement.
{"formula": "Np4PuS10", "space_group": "I4/m", "property": "relaxed structure and formation energy", "method": {"name": "r²SCAN", "program": "dft", "known_error": "On compounds of Pa to Cm in our tests, with or without rVV10, it missed over 50 measured formation enthalpies by 0.07 to 0.08 eV per atom and 147 volumes by 2.2% on average."}, "notes": ["A learned potential took the relaxation's first steps, and DFT finished it. No distortion of lower symmetry was looked for, except any that an order of spins or orbitals brings, so the crystal may be unstable against one.", "The values with spin–orbit coupling rest on a further run, with no atom moved and the spins started along c. All the others leave it out. With Pa to Cm we haven't tested the coupling's effect on the formation energy against measurement, and it can differ much between functionals and between programs.", "The hull is built from a list of measured and predicted phases of these elements, in the same method. Most of those were relaxed by a learned potential and then loosely by DFT, which in a few left the potential's cell as it was.", "In our tests the cohesive energies of Th to Cm missed by up to 1 eV per atom.", "The density takes Pu's mass number as 244.", "A label such as S1 counts that element's sites, in the structure's order.", "Our list of phases has no other structure of this formula, so none was compared.", "A partly filled 5f shell has several states in r²SCAN, and a calculation can end in one that is up to 0.1 eV per atom above the lowest, with another gap and another ranking of the magnetic orders.", "The moments on neptunium and plutonium are the spins alone, without the orbital moment, which opposes the spin and is usually as large or larger. The real moments on neptunium and plutonium, and their order, may be quite different, or they may vanish. With five 5f electrons plutonium's real moment is about 1 μB at most, and with six it is zero, so a larger spin here doesn't mean a larger real moment.", "Neptunium and plutonium have no stable isotopes, so this crystal is radioactive.", "r²SCAN can choose the wrong magnetic order, or give one to a crystal that really has none."], "caution": "Some of these results are doubtful; see the notes after them.", "values": {"formation_energy_eV_per_atom": -1.855, "energy_above_hull_meV_per_atom": 24, "cohesive_energy_eV_per_atom": 5.2, "band_gap_eV": 0.35, "gap_is_direct": false, "least_direct_gap_eV": 0.49, "density_g_per_cm3": 7.35, "volume_Å3_per_atom": 22.78, "magnetic_order": "ferromagnetic", "kind_of_order_is_decided_in_this_method": false, "net_moment_μB_per_formula_unit": 16.0, "formation_energy_with_spin_orbit_eV_per_atom": -1.844, "band_gap_with_spin_orbit_eV": 0.39, "dimensions_of_bonding": 3, "is_polar": false, "nearest_neighbours_Å": {"Np–S": 2.8, "Pu–S": 2.81}, "neighbours": {"Np": "8 S (2 at 2.80 and 6 at 2.81 Å) [NpS₈ cube]", "Pu": "8 S at 2.81 Å [PuS₈ cube]", "S1": "4 Np at 2.81 Å", "S2": "3 Np (1 at 2.80 and 2 at 2.81 Å) and 1 Pu at 2.81 Å"}, "lowest_mixture_of_other_formulas": [{"formula": "Np3S5", "space_group": "Pnma", "share_of_atoms": 0.4, "formation_energy_eV_per_atom": -2.105, "structure_is_from": "the Materials Project"}, {"formula": "NpS3", "space_group": "P2_1/m", "share_of_atoms": 0.333, "formation_energy_eV_per_atom": -1.451, "structure_is_by_analogy": true}, {"formula": "NpPu2S5", "space_group": "Pnma", "share_of_atoms": 0.267, "formation_energy_eV_per_atom": -2.076, "structure_is_by_analogy": true}], "energy_above_that_mixture_meV_per_atom": 24}, "structure": {"cell": {"a": 10.236, "c": 6.523}, "sites": [["Np", "8h", 0.2001, 0.3994, 0], ["Pu", "2a", 0, 0, 0], ["S", "4d", 0, 0.5, 0.25], ["S", "16i", 0.0999, 0.1995, 0.2512]], "relaxed_in": "r²SCAN", "before_relaxation": {"source": "a calculated one from the Alexandria database", "left_out_as_compressed": true, "compared_with": "the relaxed cell, which is over 3% larger"}}, "notes_on_the_results": {"notes": ["Through its 8 S, Np shares edges with 9 Np and 3 Pu. Through its 8 S, Pu shares edges with 12 Np.", "The formation energy is relative to α-Np, distorted δ-Pu (not its usual form, antiferromagnetic in r²SCAN, unlike the real metal) and orthorhombic S₈.", "The magnetic order is undecided, since the lowest states are too close to rank with confidence.", "The gap depends on the order: in r²SCAN and on the same k-points, another state, with opposed spins and no net moment, has a gap that is 0.34 eV wider.", "The band gap is indirect, from the zone-boundary point k = (1, 0, 0) to the zone-boundary point k = (0.5, 0.5, 0). Both edges of the gap belong to the majority spin. The least direct gap within one spin lies at the zone-boundary point k = (1, 0, 0). r²SCAN puts the filled 5f levels of neptunium and plutonium too high and the empty ones too low, so the real gap may be much wider than r²SCAN's. Here k is in the reciprocal axes of the conventional cell.", "Spin–orbit coupling changes the gap by at most a third, and on average narrows the direct gaps by under a third of the least one, so the bands are taken not to be inverted by it."]}, "run_times": {"relaxation_and_ground_state": ["The learned potential PET-OMat, first guess at the structure, which DFT may not use (15 atoms): 19 s on 4 vCPUs (AMD EPYC).", "r²SCAN single point, 7 runs (spin-polarised): from 52 s (15 atoms, 32 k-points, light settings) to 3.5 min (30 atoms, 16 k-points, light settings) on 4 vCPUs (Intel Xeon), summing to 14 min.", "r²SCAN single point, 10 runs (spin-polarised): from 23 s (15 atoms, 108 k-points) to 21 min (60 atoms, 16 k-points, light settings) on 16 vCPUs, summing to 58 min.", "r²SCAN relaxation, 2 runs (15 atoms, spin-polarised, 6 steps): 95 s (48 k-points) and 2.7 min (81 k-points) on 16 vCPUs.", "r²SCAN relaxation (60 atoms, 24 k-points, spin-polarised, 8 steps): 4.2 h on 32 vCPUs (Intel Xeon).", "r²SCAN relaxation, with its SCF unconverged (60 atoms, 24 k-points, spin-polarised): 7.5 min on 16 vCPUs (AMD EPYC).", "r²SCAN single point with band energies, 2 runs (15 atoms, 192 k-points, spin-polarised): 75 s (bands at 8 k-points) and 97 s (bands at 63 k-points) on 16 vCPUs (Intel Xeon).", "r²SCAN single point with band energies (15 atoms, 32 k-points, bands at 12 k-points, spin-polarised): 98 s on 4 vCPUs (Intel Xeon).", "r²SCAN+SOC single point with band energies, 2 runs (15 atoms, 32 k-points): 3.0 min (bands at 12 k-points) and 5.8 min (with a search for the band edges over many further k-points) on 16 vCPUs.", "Together these used 158 vCPU-hours."]}}